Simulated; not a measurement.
{"formula": "CaPtGa2", "space_group": "Cmcm", "property": "Raman spectrum", "method": {"name": "harmonic modes at Γ, from force constants by perturbation theory in r²SCAN", "program": "The DFT code, with our own scripts for the modes and their symmetries", "known_error": "In our tests on 8 metals, half of 23 measured Raman lines were met within 2.1%, but three were 13 to 15% off."}, "notes": ["The lines' areas aren't calculated.", "The k-points can move a metal's low modes far: in our tests a denser mesh raised one by half in one metal, and made a large imaginary one real in another.", "The values leave out spin–orbit coupling."], "caution": "Some of these results are doubtful; see the notes after them.", "structure": {"cell": {"a": 4.259, "b": 10.263, "c": 6.984}, "sites": [["Ca", "4c", 0, 0.0712, 0.25], ["Pt", "4c", 0, 0.7889, 0.25], ["Ga", "8f", 0, 0.3547, 0.0553]], "relaxed_in": "r²SCAN", "starting_structure": "a calculated one from the Materials Cloud three-dimensional crystals database, as copied in the data set Massive Atomic Diversity"}, "values": {"lines_allowed_by_symmetry": 12, "strongest_line_cm-1": null, "strongest_line_percent_of_area": null, "strongest_line_efficiency_1e-9_per_cm_per_sr": null, "total_efficiency_1e-9_per_cm_per_sr": null, "lines": [{"frequency_cm-1": 78, "symmetry": "B1g", "kinetic_energy_and_motion": "Pt 79%, Ga 21%"}, {"frequency_cm-1": 83, "symmetry": "B3g", "kinetic_energy_and_motion": "Pt 54%, Ga 44%"}, {"frequency_cm-1": 84, "symmetry": "Ag", "kinetic_energy_and_motion": "Pt 82%"}, {"frequency_cm-1": 116, "symmetry": "Ag", "kinetic_energy_and_motion": "Ga 83%"}, {"frequency_cm-1": 120, "symmetry": "B3g", "kinetic_energy_and_motion": "Ga 85%"}, {"frequency_cm-1": 147, "symmetry": "B1g", "kinetic_energy_and_motion": "Ca 61%, Ga 29%"}, {"frequency_cm-1": 148, "symmetry": "B3g", "kinetic_energy_and_motion": "Ga 51%, Pt 45%"}, {"frequency_cm-1": 157, "symmetry": "B2g", "kinetic_energy_and_motion": "Ga 100%"}, {"frequency_cm-1": 190, "symmetry": "B3g", "kinetic_energy_and_motion": "Ca 80%, Ga 20%"}, {"frequency_cm-1": 198, "symmetry": "Ag", "kinetic_energy_and_motion": "Ga 91%"}, {"frequency_cm-1": 199, "symmetry": "B1g", "kinetic_energy_and_motion": "Ga 49%, Ca 39%"}, {"frequency_cm-1": 231, "symmetry": "Ag", "kinetic_energy_and_motion": "Ca 76%, Ga 18%"}], "optical_modes_by_where_symmetry_allows_them": {"Raman": "4Ag + 3B1g + B2g + 4B3g", "infrared": "3B1u + 3B2u + 2B3u", "neither Raman nor infrared": "Au"}}, "ground_state": {"method": "r²SCAN", "program": "dft", "energy_above_hull_meV_per_atom": 0, "magnetic_order": "none"}, "notes_on_the_results": {"notes": ["In r²SCAN the crystal has no gap, so any laser would be in resonance.", "A separate calculation of its harmonic spectrum, by frozen waves, found no imaginary mode at its own wavevectors."]}, "run_times": {"this_property": ["r²SCAN DFPT Γ-point phonons with their ground state (8 atoms, 576 k-points): 8.8 min on 16 vCPUs (AMD EPYC)."]}}